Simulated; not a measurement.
{"formula": "TmPdSn", "space_group": "P-62m", "property": "Raman spectrum", "method": {"name": "harmonic modes at Γ, from force constants by perturbation theory in r²SCAN", "program": "Our DFT code, with our own scripts for the modes and their symmetries", "known_error": "In our tests on 8 metals, half of 23 measured Raman lines were met within 2.1%, but three were 13 to 15% off."}, "notes": ["The lines' areas aren't calculated.", "The k-points can move a metal's low modes far: in our tests a denser mesh raised one by half in one metal, and made a large imaginary one real in another.", "Our tests of these vibrations against measurement had no crystal with a partly filled 4f shell in the core.", "The values leave out spin–orbit coupling.", "The remaining notes are on the crystal's structure and ground state.", "Tm is calculated as trivalent, with its 4f electrons held in the core, so their moment and levels are left out. Its PAW file is pslibrary's, regenerated with an added f projector that was set by agreement with VASP.", "The ground state's values with spin–orbit coupling are our DFT code's without it, plus the changes that VASP finds in r²SCAN, since our DFT code can't add it with our PAW files that hold 4f electrons in the core."], "caution": "Some of these results are doubtful; see the notes after them.", "values": {"lines_allowed_by_symmetry": 10, "strongest_line_cm-1": null, "strongest_line_percent_of_area": null, "strongest_line_efficiency_1e-9_per_cm_per_sr": null, "total_efficiency_1e-9_per_cm_per_sr": null, "lines": [{"frequency_cm-1": 84, "symmetry": "E″", "kinetic_energy_and_motion": "Tm 96%"}, {"frequency_cm-1": 84, "symmetry": "A1′", "kinetic_energy_and_motion": "Tm 88%"}, {"frequency_cm-1": 86, "symmetry": "E′", "kinetic_energy_and_motion": "Tm 73%"}, {"frequency_cm-1": 96, "symmetry": "E′", "kinetic_energy_and_motion": "Pd 46%, Sn 41%"}, {"frequency_cm-1": 117, "symmetry": "E′", "kinetic_energy_and_motion": "Tm 50%, Pd 45%"}, {"frequency_cm-1": 126, "symmetry": "E″", "kinetic_energy_and_motion": "Sn 96%"}, {"frequency_cm-1": 132, "symmetry": "E′", "kinetic_energy_and_motion": "Pd 83%, Tm 15%"}, {"frequency_cm-1": 157, "symmetry": "E′", "kinetic_energy_and_motion": "Sn 53%, Pd 43%"}, {"frequency_cm-1": 164, "symmetry": "A1′", "kinetic_energy_and_motion": "Sn 88%"}, {"frequency_cm-1": 169, "symmetry": "E′", "kinetic_energy_and_motion": "Sn 56%, Pd 43%"}], "optical_modes_by_where_symmetry_allows_them": {"Raman": "2A1′ + 2E″", "infrared": "3A2″", "Raman and infrared": "6E′", "neither Raman nor infrared": "A1″ + 2A2′"}}, "structure": {"cell": {"a": 7.438, "c": 3.946}, "sites": [["Tm", "3f", 0.406, 0, 0], ["Pd", "1a", 0, 0, 0], ["Pd", "2d", "1/3", "2/3", 0.5], ["Sn", "3g", 0.7403, 0, 0.5]], "relaxed_in": "r²SCAN", "starting_structure": "a calculated one from the Materials Project"}, "ground_state": {"method": "r²SCAN", "program": "our DFT code", "energy_above_hull_meV_per_atom": 0, "magnetic_order_without_4f_moments": "none"}, "notes_on_the_results": {"notes": ["In r²SCAN the crystal has no gap, so any laser would be in resonance.", "A separate calculation of its harmonic spectrum, by frozen waves, found no imaginary mode at its own wavevectors.", "The remaining notes are on the crystal's structure and ground state.", "Learned potentials relaxed some other structures of this formula and put them higher, and DFT didn't calculate them, so one may still be lower."]}, "run_times": {"this_property": ["Our DFT code, r²SCAN DFPT Γ-point phonons with their ground state (9 atoms, 637 k-points): 21 min on 16 vCPUs (Intel Xeon)."]}}